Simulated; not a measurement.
{"formula": "Ti3Ir2Ga3", "space_group": "P-62m", "property": "relaxed structure and formation energy", "method": {"name": "r²SCAN", "program": "dft", "known_error": "On alloys and other crystals with few anions or none in our tests, it missed measured formation enthalpies by 0.05 eV per atom and volumes by 1.5% on average. Its competing phases and elements may have used one too. Put on one zero, their energies agreed within 0.13 meV per atom in nine of ten, but about one magnetic run in fifty ended in another state."}, "notes": ["A learned potential took the relaxation's first steps, and DFT finished it. No distortion of lower symmetry was looked for, except any that an order of spins or orbitals brings, so the crystal may be unstable against one.", "The values with spin–orbit coupling rest on a further run, with no atom moved. All the others leave it out.", "The hull is built from a list of measured and predicted phases of these elements, in the same method. Most of those were relaxed by a learned potential and then loosely by DFT, which in a few left the potential's cell as it was.", "In our tests the cohesive energies of 22 transition metals missed by 0.4 eV per atom on average, and a compound carries its elements' errors in proportion.", "The states at the Fermi level are averaged over about 0.1 eV.", "The formation energy is relative to ω-Ti (lower in r²SCAN than its usual form), fcc Ir and α-Ga.", "Our list of phases has no other structure of this formula, so none was compared."], "structure": {"cell": {"a": 7.004, "c": 2.962}, "sites": [["Ti", "3f", 0.4026, 0, 0], ["Ir", "2d", "1/3", "2/3", 0.5], ["Ga", "3g", 0.7669, 0, 0.5]], "relaxed_in": "r²SCAN", "before_relaxation": {"source": "a calculated one, made by putting other elements into a structure from the Materials Project or the Crystallography Open Database and relaxing it with the learned potential PET-OMat", "space_group": "P-62m", "cell": {"a": 7.065, "c": 2.967}, "sites": [["Ti", "3f", 0.3978, 0, 0], ["Ir", "2d", "1/3", "2/3", 0.5], ["Ga", "3g", 0.7638, 0, 0.5]]}}, "values": {"formation_energy_eV_per_atom": -0.719, "energy_above_hull_meV_per_atom": 61, "cohesive_energy_eV_per_atom": 5.32, "band_gap_eV": 0.0, "states_at_fermi_level_per_eV_per_atom": 0.27, "unenhanced_sommerfeld_coefficient_mJ_per_K2_per_mol_of_atoms": 0.63, "density_g_per_cm3": 9.73, "volume_Å3_per_atom": 15.73, "magnetic_order": "none", "formation_energy_with_spin_orbit_eV_per_atom": -0.717, "band_gap_with_spin_orbit_eV": 0.0, "states_at_fermi_level_with_spin_orbit_per_eV_per_atom": 0.24, "dimensions_of_bonding": 3, "is_polar": false, "nearest_neighbours_Å": {"Ti–Ir": 2.6, "Ir–Ga": 2.75}, "neighbours": {"Ti": "4 Ir at 2.60 Å, 6 Ga (4 at 2.86 and 2 at 2.95 Å) and 2 Ti at 2.96 Å", "Ir": "6 Ti at 2.60 Å, 3 Ga at 2.75 Å and 2 Ir at 2.96 Å", "Ga": "2 Ir at 2.75 Å, 4 Ga (2 at 2.83 and 2 at 2.96 Å) and 6 Ti (4 at 2.86 and 2 at 2.95 Å)"}, "lowest_mixture_of_other_formulas": [{"formula": "TiIrGa", "space_group": "P-62m", "share_of_atoms": 0.75, "formation_energy_eV_per_atom": -0.865, "structure_is_from": "Alexandria"}, {"formula": "TiGa", "space_group": "P4/mmm", "share_of_atoms": 0.25, "formation_energy_eV_per_atom": -0.527, "structure_is_from": "the Materials Project"}], "energy_above_that_mixture_meV_per_atom": 61}, "notes_on_the_results": {"notes": ["No lower state came from starting with parallel spins."]}, "run_times": {"relaxation_and_ground_state": ["r²SCAN single point, 5 runs (8 atoms): from 9 s (300 k-points, light settings) to 21 s (128 k-points, spin-polarised) on 4 vCPUs (AMD EPYC), summing to 79 s.", "r²SCAN relaxation (8 atoms, 351 k-points, 6 steps): 24 s on 4 vCPUs (AMD EPYC).", "r²SCAN relaxation (8 atoms, 833 k-points, 4 steps): 14 s on 16 vCPUs (AMD EPYC).", "r²SCAN single point with band energies (8 atoms, 468 k-points, bands at 176 k-points): 30 s on 4 vCPUs (AMD EPYC).", "r²SCAN single point with density of states (8 atoms, 160 k-points, 1,280-point k-mesh for the density of states): 18 s on 4 vCPUs (AMD EPYC).", "r²SCAN+SOC single point with density of states (8 atoms, 160 k-points, 1,280-point k-mesh for the density of states): 22 s on 16 vCPUs (AMD EPYC).", "Together these used 20 vCPU-minutes."]}}